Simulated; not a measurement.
{"material": "amorphous SiO₂/largely crystalline HfO₂ with an oxide layer of 50% La and 50% Sc", "family": "dipole layers between amorphous silica and largely crystalline hafnia", "design": {"dopant": "La", "codopant": "Sc", "share": 50}, "added_cations_1e14_per_cm2": {"La": 3.63, "Sc": 3.63}, "method": "Learned potentials made this structure. NEP89 quenched the two films, and PET-MAD relaxed them, and then, with every mass set to 25 u, melted the middle of the stack at 5000 K, held it at 3200 K for 4.5 ps, cooled it to 1400 K in 9 ps and then to 100 K, and relaxed it. r²SCAN at 500 eV (PAW, Γ point, dipole correction) then relaxed it for up to 12 steps, towards 0.12 eV/Å. Atoms tagged 0 stayed where the potentials put them, and those tagged 2 moved as one body. The undoped stacks' and crystalline oxides' values were calculated beforehand in the DFT code, with the same PAW files. A threshold shift is the vacuum step of a blank, which is the same stack with a layer of HfO₂, less this stack's.", "check_against_measurements": "This method missed its check: for six elements, differences between mean shifts were 0.32 V off, where 0.25 was allowed and predicting no change gives 0.44. That supports a large change's direction, and not its size. The other quantities are unchecked. Measured with Sc alone, in other stacks: −0.05 V for a whole film of its oxide, with fixed charge taken out (Adachi et al., ECS Transactions 11(4), 157, 2007).", "limits": "There is no silicon channel, gate metal or fixed charge, and the layer was put at the interface by hand. The potentials have no explicit long-range electrostatics. PET-MAD's energies favour large dipoles more than r²SCAN's do, so it probably exaggerates differences between layers. The slab's free faces can set its gap. The melt's height is fixed by an assumed volume for each oxide, which the added thickness mostly repeats.", "note": "This is one small glass. Its step scatters from glass to glass by 0.6 to 1.2 V, depending on the layer, so only the mean of many is a prediction. A state's shares are as the DFT code divides it among the atoms, and another division would give other shares.", "zero_of_the_shifts": "The blank only adds HfO₂ to HfO₂, which should shift nothing, yet its vacuum step lies 0.26 ± 0.05 V from that of the stack with no layer, for an unknown cause. So the zero of these shifts is unsure by about that much, and those from the blank were mostly more negative than the measured ones.", "threshold_shift_of_all_cells_V": {"mean": -0.437, "standard_error": 0.065, "cells": 128, "mean_from_the_stack_with_no_layer": -0.172}, "r2SCAN": {"vacuum_step_hafnia_less_silica_eV": -1.419, "slab_gap_eV": 4.303, "highest_filled_state_shares": {"O": 0.94, "Si": 0.01, "Hf": 0.03, "Sc": 0.01, "La": 0.02}, "lowest_empty_state_shares": {"O": 0.4, "Si": 0.0, "Hf": 0.6, "Sc": 0.01, "La": 0.0}, "threshold_shift_V": 0.685, "largest_force_left_eV_per_angstrom": 0.078, "dopants": {"La": {"effective_coordination_number": 5.49, "oxygen_bond_angstrom": 2.396, "share_of_its_oxygens_on_Si": 0.86, "share_of_its_oxygens_on_Hf": 0.29}, "Sc": {"effective_coordination_number": 4.99, "oxygen_bond_angstrom": 2.081, "share_of_its_oxygens_on_Si": 0.68, "share_of_its_oxygens_on_Hf": 0.37}}, "Si_O_Si_bridges": 36, "oxygens_on_one_Si": 24, "O_O_bonds": 0}, "structure_from_the_learned_potentials": {"cell_angstrom": [10.5, 10.5, 29.0], "elements": "O O Si O O O O O O O Si O O O Si Si O O Si Si O O Si Si O O Si O Si Si O Si Si Si Si Si O Si Si O Si O Si O O O O O Si O O O O O O Si O O O O O O O Si O O Si O O O O O O Hf Hf Hf O O O Hf O O O O O Hf O O O Hf Hf Hf O O O Hf O O O O O Hf O O O O O O O Hf O O O O Hf O Hf O O Hf Hf O O O Hf O O O O O Hf O Hf Hf Hf Hf O Hf O O O Hf O Hf O O O O Sc La La O O O O O O O La Sc Sc Sc O La", "tags": "10100010110100101111011010000011100011111111101011110000100000100001011122112221211122111112122221211212212122121111121221112222222111121112222111111111111111111111", "positions_angstrom": [[8.849, 8.901, 10.001], [10.096, 2.97, 6.034], [9.967, 10.004, 10.582], [10.276, 7.886, 8.157], [8.275, 9.634, 7.514], [0.673, 5.413, 7.276], [7.832, 3.616, 10.513], [6.567, 9.819, 5.369], [1.228, 6.324, 9.735], [9.177, 0.872, 10.714], [7.968, 6.648, 6.383], [4.719, 5.637, 18.231], [10.433, 0.871, 7.579], [6.603, 4.826, 8.375], [4.13, 6.222, 15.103], [10.237, 1.318, 6.024], [6.159, 1.893, 11.866], [4.615, 7.122, 13.757], [7.633, 9.877, 14.846], [1.977, 5.342, 10.798], [8.426, 7.992, 5.527], [3.636, 1.926, 11.051], [6.181, 3.968, 16.279], [3.906, 7.888, 7.933], [3.169, 6.246, 11.516], [9.047, 0.356, 5.4], [1.273, 0.52, 8.41], [5.052, 3.951, 6.554], [8.095, 9.594, 5.901], [8.754, 8.41, 8.466], [4.076, 0.997, 13.343], [4.469, 8.83, 10.927], [3.142, 2.592, 9.686], [2.573, 0.771, 5.87], [4.541, 2.48, 7.004], [5.128, 10.182, 6.034], [3.306, 8.968, 12.031], [10.459, 2.626, 14.559], [8.619, 7.06, 14.765], [5.259, 4.95, 12.386], [4.675, 6.402, 12.241], [2.893, 5.467, 14.437], [4.752, 1.098, 11.899], [2.653, 4.095, 10.056], [0.926, 5.192, 12.028], [2.347, 10.496, 7.305], [8.69, 10.494, 13.821], [4.578, 6.407, 7.784], [7.841, 3.73, 8.879], [6.11, 10.406, 14.72], [5.412, 7.553, 11.352], [7.343, 2.25, 8.459], [7.896, 7.128, 7.952], [5.435, 1.147, 6.716], [3.135, 2.264, 6.208], [9.962, 4.317, 6.996], [8.187, 5.675, 14.015], [4.354, 2.448, 8.611], [2.32, 7.533, 7.694], [6.473, 6.124, 6.026], [8.878, 5.3, 6.273], [1.109, 0.936, 5.189], [4.009, 8.551, 9.403], [0.96, 6.769, 8.17], [9.624, 3.639, 8.443], [4.681, 8.892, 6.92], [5.628, 5.337, 7.177], [1.846, 1.851, 9.107], [3.78, 10.468, 5.11], [0.087, 9.549, 12.017], [10.257, 1.357, 15.504], [0.788, 10.023, 9.593], [5.803, 5.625, 21.879], [7.058, 2.123, 23.46], [8.635, 4.109, 18.511], [3.373, 3.957, 18.148], [8.526, 5.627, 22.066], [5.804, 2.124, 21.878], [5.766, 0.374, 23.835], [0.168, 0.1, 13.877], [5.764, 7.38, 23.835], [4.932, 7.378, 20.169], [6.667, 0.85, 18.58], [3.801, 7.363, 16.197], [0.511, 3.876, 23.827], [9.643, 7.376, 22.353], [3.775, 2.043, 18.821], [10.071, 9.144, 18.097], [4.549, 3.961, 20.254], [3.452, 0.121, 18.354], [5.947, 9.171, 19.773], [7.06, 9.122, 23.46], [7.609, 8.291, 14.469], [3.279, 2.126, 22.075], [5.807, 9.121, 21.877], [9.641, 3.876, 22.352], [0.512, 0.375, 23.828], [7.7, 8.884, 19.014], [8.528, 9.125, 22.067], [2.239, 9.01, 18.07], [7.066, 3.667, 19.726], [4.39, 7.378, 22.365], [10.033, 5.572, 18.23], [8.208, 7.374, 23.883], [2.953, 3.876, 23.887], [9.998, 7.385, 20.15], [5.765, 3.878, 23.836], [2.937, 3.256, 16.428], [8.206, 3.876, 23.879], [1.803, 9.124, 23.46], [9.864, 3.938, 20.274], [0.511, 7.376, 23.828], [1.578, 9.346, 14.376], [9.488, 2.209, 18.327], [5.911, 5.476, 19.804], [2.051, 7.375, 19.954], [0.437, 2.103, 19.77], [0.554, 5.62, 21.871], [4.782, 9.025, 18.213], [1.804, 5.623, 23.459], [7.06, 5.626, 23.46], [1.744, 3.656, 19.453], [4.703, 0.267, 20.235], [7.598, 6.062, 18.994], [9.642, 0.376, 22.354], [3.276, 9.128, 22.075], [2.952, 0.376, 23.89], [3.277, 5.627, 22.073], [0.551, 2.124, 21.873], [8.208, 0.374, 23.882], [4.392, 0.376, 22.366], [9.776, 0.323, 20.216], [5.597, 2.205, 19.675], [0.828, 9.102, 19.665], [8.952, 7.4, 18.279], [4.393, 3.878, 22.363], [2.21, 5.708, 18.09], [3.432, 7.316, 18.334], [5.334, 5.184, 15.562], [0.553, 9.121, 21.872], [8.524, 2.125, 22.066], [1.805, 2.125, 23.459], [2.951, 7.376, 23.888], [0.898, 5.606, 19.7], [7.877, 10.4, 16.394], [7.692, 4.262, 16.735], [1.022, 1.883, 13.46], [8.717, 7.071, 16.363], [8.684, 0.176, 18.289], [3.041, 3.17, 14.305], [3.96, 9.5, 14.634], [4.118, 0.508, 16.495], [10.14, 7.133, 14.093], [6.164, 2.777, 15.143], [5.485, 3.179, 17.54], [5.253, 10.27, 11.012], [1.722, 0.522, 19.484], [9.256, 3.213, 13.63], [7.08, 3.748, 12.983], [6.042, 1.11, 16.43], [10.194, 5.088, 13.647], [7.424, 1.555, 10.276], [0.685, 3.996, 14.986], [1.457, 7.744, 12.681]]}, "structure_after_r2SCAN": {"cell_angstrom": [10.5, 10.5, 29.0], "elements": "O O Si O O O O O O O Si O O O Si Si O O Si Si O O Si Si O O Si O Si Si O Si Si Si Si Si O Si Si O Si O Si O O O O O Si O O O O O O Si O O O O O O O Si O O Si O O O O O O Hf Hf Hf O O O Hf O O O O O Hf O O O Hf Hf Hf O O O Hf O O O O O Hf O O O O O O O Hf O O O O Hf O Hf O O Hf Hf O O O Hf O O O O O Hf O Hf Hf Hf Hf O Hf O O O Hf O Hf O O O O Sc La La O O O O O O O La Sc Sc Sc O La", "tags": "10100010110100101111011010000011100011111111101011110000100000100001011122112221211122111112122221211212212122121111121221112222222111121112222111111111111111111111", "positions_angstrom": [[8.85, 8.901, 10.0], [10.096, 2.97, 6.034], [10.024, 9.954, 10.573], [10.276, 7.886, 8.157], [8.275, 9.634, 7.514], [0.673, 5.413, 7.276], [7.864, 3.58, 10.478], [6.567, 9.819, 5.369], [1.206, 6.31, 9.731], [9.27, 0.842, 10.729], [7.968, 6.648, 6.383], [4.846, 5.496, 18.072], [10.433, 0.871, 7.579], [6.603, 4.826, 8.375], [4.183, 6.117, 14.976], [10.237, 1.318, 6.024], [6.217, 1.812, 11.771], [4.708, 7.003, 13.649], [7.673, 9.703, 14.715], [1.988, 5.303, 10.739], [8.426, 7.992, 5.527], [3.665, 1.915, 11.042], [6.254, 3.846, 16.144], [3.906, 7.888, 7.933], [3.189, 6.21, 11.431], [9.047, 0.356, 5.4], [1.273, 0.52, 8.41], [5.052, 3.951, 6.554], [8.095, 9.594, 5.901], [8.754, 8.41, 8.466], [4.135, 0.949, 13.288], [4.494, 8.761, 10.906], [3.15, 2.569, 9.678], [2.573, 0.771, 5.87], [4.541, 2.48, 7.004], [5.128, 10.182, 6.034], [3.369, 8.871, 12.05], [10.49, 2.503, 14.438], [8.605, 6.931, 14.665], [5.228, 4.828, 12.248], [4.709, 6.309, 12.127], [2.891, 5.44, 14.321], [4.797, 1.048, 11.838], [2.678, 4.084, 9.986], [0.976, 5.089, 11.986], [2.347, 10.496, 7.305], [8.781, 10.245, 13.71], [4.578, 6.407, 7.784], [7.848, 3.718, 8.85], [6.194, 10.326, 14.552], [5.447, 7.463, 11.241], [7.376, 2.236, 8.416], [7.896, 7.128, 7.952], [5.435, 1.147, 6.716], [3.135, 2.264, 6.208], [9.962, 4.317, 6.996], [8.191, 5.536, 13.939], [4.354, 2.448, 8.611], [2.32, 7.533, 7.694], [6.473, 6.124, 6.026], [8.878, 5.3, 6.273], [1.109, 0.936, 5.189], [3.986, 8.554, 9.394], [0.96, 6.769, 8.17], [9.624, 3.639, 8.443], [4.681, 8.892, 6.92], [5.628, 5.337, 7.177], [1.842, 1.835, 9.128], [3.78, 10.468, 5.11], [0.187, 9.434, 11.966], [10.238, 1.252, 15.393], [0.812, 9.979, 9.554], [5.95, 5.471, 21.726], [7.204, 1.969, 23.308], [8.747, 3.969, 18.364], [3.487, 3.8, 17.989], [8.673, 5.473, 21.913], [5.95, 1.97, 21.726], [5.912, 0.22, 23.682], [0.24, -0.035, 13.815], [5.911, 7.226, 23.682], [5.05, 7.226, 20.025], [6.775, 0.712, 18.42], [3.903, 7.251, 16.081], [0.658, 3.722, 23.674], [9.789, 7.222, 22.201], [3.886, 1.893, 18.693], [10.184, 8.993, 17.948], [4.672, 3.814, 20.104], [3.565, -0.021, 18.221], [6.058, 9.019, 19.618], [7.207, 8.968, 23.308], [7.549, 8.116, 14.354], [3.425, 1.972, 21.922], [5.953, 8.966, 21.724], [9.787, 3.721, 22.2], [0.658, 0.221, 23.675], [7.824, 8.757, 18.893], [8.674, 8.97, 21.914], [2.351, 8.866, 17.946], [7.175, 3.514, 19.556], [4.537, 7.224, 22.212], [10.149, 5.435, 18.068], [8.354, 7.22, 23.731], [3.099, 3.722, 23.734], [10.122, 7.235, 20.005], [5.911, 3.724, 23.683], [3.018, 3.1, 16.278], [8.352, 3.722, 23.726], [1.949, 8.97, 23.307], [9.982, 3.8, 20.121], [0.657, 7.221, 23.675], [1.64, 9.233, 14.365], [9.585, 2.067, 18.186], [6.026, 5.327, 19.648], [2.166, 7.225, 19.813], [0.543, 1.958, 19.614], [0.7, 5.466, 21.718], [4.894, 8.876, 18.072], [1.951, 5.469, 23.306], [7.206, 5.472, 23.307], [1.852, 3.498, 19.287], [4.828, 0.115, 20.09], [7.735, 5.916, 18.903], [9.788, 0.222, 22.202], [3.422, 8.974, 21.922], [3.098, 0.222, 23.737], [3.423, 5.473, 21.92], [0.697, 1.969, 21.72], [8.354, 0.22, 23.729], [4.538, 0.222, 22.213], [9.894, 0.171, 20.064], [5.717, 2.058, 19.525], [0.939, 8.962, 19.511], [9.052, 7.258, 18.158], [4.539, 3.724, 22.21], [2.335, 5.558, 17.952], [3.547, 7.17, 18.207], [5.338, 5.011, 15.408], [0.699, 8.967, 21.72], [8.67, 1.971, 21.913], [1.951, 1.971, 23.306], [3.097, 7.222, 23.735], [1.014, 5.454, 19.538], [7.934, 10.2, 16.262], [7.749, 4.176, 16.626], [1.079, 1.755, 13.378], [8.727, 6.953, 16.254], [8.792, 0.031, 18.124], [3.065, 3.115, 14.14], [4.044, 9.398, 14.536], [4.238, 0.371, 16.378], [10.12, 7.019, 13.993], [6.292, 2.662, 15.008], [5.565, 3.034, 17.392], [5.261, 10.201, 10.984], [1.828, 0.388, 19.33], [9.31, 3.103, 13.492], [7.109, 3.693, 12.862], [6.15, 0.991, 16.281], [10.209, 4.97, 13.578], [7.518, 1.499, 10.216], [0.714, 3.867, 14.891], [1.524, 7.597, 12.71]]}, "run_times": ["melt and quench of 2 cells with the learned potential PET-MAD, 64 runs (164 atoms): 2,180 to 5,998 s each on 4 vCPUs (AMD EPYC, Intel Xeon).", "r²SCAN relaxation, 128 runs (164 atoms): 141 to 934 s each on 16 vCPUs (AMD EPYC, Intel Xeon).", "HSE06 single point, 4 runs (164 atoms): 595 to 769 s each on 16 vCPUs (AMD EPYC, Intel Xeon)."]}